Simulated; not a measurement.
{"formula": "Ca4Pt", "space_group": "I4_1/amd", "property": "plasma frequency and Fermi velocity", "method": {"name": "r²SCAN", "program": "The DFT code and BoltzTraP2 26.3.1", "known_error": "In our tests on 28 metals, its plasma frequencies missed the measured ones by 13% in the median and were mostly too high, most of all in the magnets Fe and FeSn, at 1.7 and 2.6 times the measured."}, "notes": ["BoltzTraP2 interpolated the bands from 405 irreducible k-points. The sums over the Fermi surface are at 300 K, without spin–orbit coupling. The plasma frequency is Drude's, unscreened. All electrons are taken to have one mean free path λ, which isn't calculated. Correlations that make electrons heavier are left out."], "values": {"plasma_frequency_eV": 2.72, "rms_fermi_velocity_1e5_m_per_s": 4.15, "resistivity_times_mean_free_path_1e-16_ohm_m2": 29.1, "lowest_plasma_frequency_eV": 2.7, "highest_plasma_frequency_eV": 2.76, "resistivity_times_mean_free_path_along_best_axis_1e-16_ohm_m2": 27.7, "resistivity_times_mean_free_path_along_worst_axis_1e-16_ohm_m2": 29.8}, "structure": {"origin_choice": 2, "cell": {"a": 9.166, "c": 8.232}, "sites": [["Ca", "16h", 0, 0.0528, 0.198], ["Pt", "4a", 0, 0.75, 0.125]], "relaxed_in": "r²SCAN", "starting_structure": "a calculated one, made by putting other elements into a structure from the Materials Project or the Crystallography Open Database and relaxing it with the learned potential PET-OMat"}, "ground_state": {"method": "r²SCAN", "program": "dft", "energy_above_hull_meV_per_atom": 11, "magnetic_order": "none"}, "notes_on_the_results": {"notes": ["The plasma frequency is 2.70 eV in the ab plane and 2.76 along c, with a root mean square of 2.72. On their own k-mesh, these sums have 0.57 states per eV and atom at the Fermi level.", "The resistivity times λ is 29.8 × 10⁻¹⁶ Ω m² in the ab plane and 27.7 along c, with a harmonic mean of 29.1."]}, "run_times": {"this_property": ["r²SCAN single point with band energies (10 atoms, 5×5×5 k-mesh, bands at 30 k-points): 15 s on 4 vCPUs (AMD EPYC).", "r²SCAN single point with band energies, 6 runs (10 atoms, 5×5×5 k-mesh): from 9 s (bands at 66 k-points) to 17 s (bands at 320 k-points) on 16 vCPUs (AMD EPYC), summing to 74 s.", "BoltzTraP2, band interpolation and Boltzmann transport, 4 runs (10 atoms): from 4 s (7 bands, 30 irreducible k-points) to 5 s (8 bands, 405 irreducible k-points) on 4 vCPUs (AMD EPYC), summing to 17 s.", "Together these used 22 vCPU-minutes."]}}